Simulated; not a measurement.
{"formula": "CuC2O2N2H10Cl2", "space_group": "P-1", "property": "refractive index and optical absorption", "method": {"name": "r²SCAN+rVV10 by independent particles, moved to HSE06's gap, without excitons, local fields, phonons or spin–orbit coupling", "program": "dft", "known_error": "We have no test on magnets, and in our tests on 54 other crystals with direct gaps over 1.2 eV, it missed the refractive index measured below the gap by 3% on average."}, "notes": ["The onsets share the error of HSE06's gap. In our tests on nine magnetic oxides of copper, HSE06's gap was always wider than the measured one, by 1.4 eV on average.", "The remaining notes are on the crystal's structure and ground state.", "Without a U, the gap in r²SCAN+rVV10 of a compound with moments on an open d shell can be several times too narrow.", "r²SCAN+rVV10 can choose the wrong magnetic order, or give one to a crystal that really has none."], "caution": "Some of these results are doubtful; see the notes after them.", "structure": {"cell": {"a": 3.737, "b": 5.561, "c": 8.627, "alpha": 99.93, "beta": 98.71, "gamma": 90.98}, "sites": [["N", "2i", 0.0082, 0.1938, 0.8265], ["H", "2i", 0.0156, 0.6238, 0.1314], ["H", "2i", 0.1035, 0.2311, 0.5422], ["H", "2i", 0.1828, 0.5333, 0.3853], ["H", "2i", 0.2594, 0.1741, 0.7922], ["H", "2i", 0.3655, 0.7871, 0.537], ["Cu", "1a", 0, 0, 0], ["C", "2i", 0.1669, 0.7284, 0.4301], ["O", "2i", 0.2524, 0.8676, 0.3142], ["Cl", "2i", 0.4593, 0.2768, 0.1359]], "relaxed_in": "r²SCAN+rVV10", "starting_structure": "a measured one from the Crystallography Open Database"}, "values": {"refractive_index_at_long_wavelengths": 1.7, "electronic_permittivity": 2.89, "refractive_index_at_589_nm": 1.73, "refractive_index_at_589_nm_by_polarisation": {"at 44° from a": 1.65, "at 28° from c": 1.72, "at 46° from a": 1.82}, "birefringence_at_long_wavelengths": 0.148, "birefringence_at_589_nm": 0.176, "abbe_number": 29, "onset_of_direct_absorption_at_1_per_μm_eV": 3.55, "onset_above_band_gap_eV": 0.09, "onset_of_direct_absorption_at_10_per_μm_eV": 3.6, "direct_absorption_at_589_nm_per_μm": 0, "efficiency_of_an_ideal_solar_cell_0.5_μm_thick_by_direct_absorption_percent": 0.9}, "ground_state": {"method": "r²SCAN+rVV10", "program": "dft", "energy_above_hull_meV_per_atom": 370, "magnetic_order": "antiferromagnetic"}, "notes_on_the_results": {"notes": ["Every transition is moved up by 1.98 eV, which makes the least direct gap 3.54 eV, as in HSE06. The band gap in HSE06 is 3.46 eV, and without phonons nothing is absorbed between the two.", "The transition across r²SCAN+rVV10's least direct gap is forbidden or nearly so: its Kane energy 2|p|²/m is under 0.01 eV. No transition at that point up to 3.0 eV higher has a mean Kane energy of 1 eV. But absorption is strong just above that gap, so the transition across the least direct gap doesn't describe the edge.", "The polarisations' onsets lie close together: their spread, from where one reaches 1 per μm to where all do, is 0.08 eV.", "Up to 11 eV, the mean ε₂, smoothed, has peaks of 1.0 at 3.6 eV, 0.33 at 4.6 eV, 1.7 at 5.5 eV and 1.3 at 6.0 eV.", "The shift exceeds the gap that it corrects, so the strength of the absorption near the edge is uncertain. Where that absorption is strong, the index is uncertain too, even at long wavelengths. In a magnet one shift for all transitions is crude, and those within an ion's own shell, which colour many such crystals, are missing. Local fields would lower the index and the absorption most for light polarised perpendicular to its chains."]}, "run_times": {"this_property": ["HSE06 single point with band energies (38 atoms, 30 k-points, bands at 9 k-points, spin-polarised): 83 s on 16 vCPUs (AMD EPYC).", "r²SCAN+rVV10 single point with independent-particle optics, 2 runs (38 atoms, 120 k-points, spin-polarised): 46 s (1 k-point for the optics, 49 empty bands) and 30 min (88 empty bands) on 16 vCPUs (AMD EPYC).", "Together these used 8.6 vCPU-hours."]}}